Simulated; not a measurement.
{"property": "migration barrier of a dopant or an impurity", "host": "Rh", "host_structure": "fcc", "guest": "Ti", "defect": "Ti on a site of Rh, paired with a vacancy of Rh", "definition": "The highest point of the lowest path that was found on which the guest can travel without end in at least one direction, counted from the defect's lowest form (a form is a relaxed local minimum). As for diffusion in equilibrium, the path needn't pass through that form, though a guest that starts there has to get out of it first. Only paths on which the vacancy stays within 3.9 Å of the guest's site count, so the path has any way that the vacancy needs round the guest as well as their exchange. It leaves out the energy to form the vacancy.", "method": "Plane-wave PAW DFT in our DFT code, on the host's r²SCAN lattice, with the supercell fixed and all atoms free. Forms were relaxed from many starts and joined by climbing-image elastic bands, in r²SCAN at 420 eV, in 108 sites with 2×2×2 k-points. In all it took 7 relaxations and 9 bands in r²SCAN. r²SCAN's barrier is from single points on the deciding structures, at 520 eV with 4×4×4 k-points. It has no spin polarisation. There is no zero-point, thermal, spin–orbit or added dispersion term.", "known_errors": "r²SCAN missed 10 measured activation energies of solutes in Cu and Al by 0.23 eV on average (at worst 0.56 too low). No other host was checked. The search can miss a lower form or path. A second one, with other random starts and twice the effort, moved 3 of 97 barriers by over 0.1 eV. VASP, on the same structures, came within 0.02 eV of 18 r²SCAN barriers of closed-shell defects in hosts with a gap, on average, and 0.11 at worst.", "migration_barrier_eV": {"r2SCAN": 1.81}, "r2SCAN_barrier_is_for_travel": "in all three dimensions", "highest_hop_in_which_the_guest_moves": {"top_over_the_lowest_form_eV": {"r2SCAN": 1.07}, "top_over_its_own_lower_end_in_r2SCAN_as_relaxed_eV": 1.1}, "diffusion_by_thermal_vacancies": {"about": "The activation energy is the formation energy, less the binding (positive if they attract), plus the migration barrier, all in r²SCAN.", "r2SCAN_vacancy_formation_eV": 1.81, "r2SCAN_binding_of_the_lowest_pair_eV": -0.08, "r2SCAN_activation_energy_eV": 3.7}, "directions": {"about": "These are r²SCAN's as relaxed, and those by extent count from form A. Directions and planes are in the conventional cell, and stand for their equivalents, which together may span more dimensions than one path does. All but the lowest had a lighter search, and so are upper bounds.", "r2SCAN_barriers_by_extent_of_travel_eV": {"in all three dimensions": 1.73}}, "path": {"about": "Structures and energies here are r²SCAN's as relaxed, before the final single points, and energies count from form A. A letter stands for all of a form's copies by symmetry, and a hop may be taken either way. Up to five of the lowest forms are listed, with those on the path. Other atoms than those named may lie well off their sites.", "forms": {"A": {"r2SCAN_energy_eV": 0.0, "is": "Ti on a site of Rh, with a site of Rh empty 2.7 Å from its own. Nearest to the guest are 11 Rh at 2.62 to 2.74 Å."}, "B": {"r2SCAN_energy_eV": 0.05, "is": "Ti on a site of Rh, with a site of Rh empty 3.8 Å from its own. Nearest to the guest are 12 Rh at 2.67 to 2.68 Å."}}, "hops": [{"hop": 1, "between": ["A", "A"], "largest_moves": "Rh by 2.6 Å", "r2SCAN_energies_along_it_eV": [0.0, 0.37, 1.34, 1.73, 1.48, 0.84, 0.25, 0.0], "is_the_highest": true}, {"hop": 2, "between": ["A", "A"], "largest_moves": "Ti by 2.5 Å", "r2SCAN_energies_along_it_eV": [0.0, 0.25, 0.85, 1.1, 0.82, 0.25, 0.0]}], "a_sequence_of_hops_that_repeats": [1, 2], "at_the_highest_saddle": "Nearest to the guest are 1 Rh at 2.35 Å and 10 Rh at 2.57 to 2.82 Å."}, "r2SCAN_as_relaxed_by_sites_in_the_supercell_eV": {"108": 1.73}, "structures": {"about": "The cells are the host's r²SCAN ones. The atoms are those within 4.5 Å of the guest, in Å from it, as r²SCAN relaxed them. The saddle needn't lie beside the lowest form.", "space_group": "Fm-3m (225)", "conventional_cell_ang": [[3.8, 0.0, 0.0], [0.0, 3.8, 0.0], [0.0, 0.0, 3.8]], "supercell_ang": [[0.0, 0.0, 11.4], [11.4, 0.0, 0.0], [0.0, 11.4, 0.0]], "lowest_form": ["Ti 0.00 0.00 0.00", "Rh -0.03 1.83 1.88", "Rh 1.83 -0.04 1.88", "Rh -0.04 1.83 -1.88", "Rh 1.83 -0.04 -1.88", "Rh -1.94 1.83 0.00", "Rh 1.83 -1.94 0.00", "Rh -1.95 -0.06 1.88", "Rh -1.95 -0.06 -1.89", "Rh -0.06 -1.95 1.88", "Rh -0.06 -1.95 -1.89", "Rh -1.94 -1.94 0.00", "Rh -0.03 3.70 0.00", "Rh 3.70 -0.03 0.00", "Rh -0.06 -0.06 3.79", "Rh -0.06 -0.06 -3.79", "Rh -3.85 -0.06 0.00", "Rh -0.06 -3.86 0.00"], "highest_saddle": ["Ti 0.00 0.00 0.00", "Rh 0.92 1.96 0.92", "Rh -1.88 -1.76 0.03", "Rh 0.03 -1.76 -1.88", "Rh 1.95 -1.76 0.02", "Rh 0.02 -1.76 1.95", "Rh -1.86 0.15 -1.86", "Rh -1.83 0.17 1.93", "Rh 1.93 0.17 -1.83", "Rh 0.08 2.05 -1.78", "Rh -1.78 2.05 0.08", "Rh 1.99 0.01 1.99", "Rh 0.04 -3.65 0.04", "Rh -3.75 0.16 0.04", "Rh 0.04 0.16 -3.75", "Rh 0.03 0.16 3.81", "Rh 3.81 0.16 0.03", "Rh 0.00 4.08 0.00"]}, "warnings_in_any_run_including_those_set_aside": {"cutoff_below_recommended": "The cutoff of 420 eV is below the recommended 500 eV."}, "run_times": ["a stretch of the search, which is many r²SCAN relaxations and elastic bands, in our DFT code, 2 runs (107 atoms): 2,671 to 6,017 s each on 16 vCPUs (AMD EPYC).", "r²SCAN single point, at the higher cutoff and on the finer mesh, in our DFT code, 5 runs (107 atoms): 319 to 613 s each on 16 vCPUs (AMD EPYC).", "r²SCAN relaxation and single point of a cell without the pair, in our DFT code, 3 runs (107 to 108 atoms): 448 to 495 s each on 16 vCPUs (AMD EPYC)."]}